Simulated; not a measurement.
{"formula": "Ca2AuZn4Si3", "space_group": "P-4m2", "property": "pair of antisites", "of": {"defect": "Si and Zn on each other's sites", "charge": 0}, "method": {"name": "r²SCAN supercell, relaxed in a fixed cell", "program": "dft", "known_error": "It wasn't checked against measurement; in our tests larger cells changed it by up to 0.52 eV, and may change it by more where the two atoms aren't neighbours or leave their sites."}, "notes": ["Two nearby atoms of unlike elements, from among Au, Ca, Si and Zn, were exchanged in a supercell of 80 atoms that repeats every 11.6 Å, and all atoms were relaxed in the fixed cell.", "An element's sites are numbered in the order in which the structure lists them.", "The values leave out spin–orbit coupling."], "structure": {"cell": {"a": 4.103, "c": 10.743}, "sites": [["Ca", "2g", 0, 0.5, 0.2522], ["Au", "1a", 0, 0, 0], ["Zn", "1c", 0.5, 0.5, 0.5], ["Zn", "1d", 0, 0, 0.5], ["Zn", "2g", 0, 0.5, 0.857], ["Si", "1b", 0.5, 0.5, 0], ["Si", "2g", 0, 0.5, 0.6351]], "relaxed_in": "r²SCAN", "starting_structure": "a calculated one from the Alexandria database"}, "values": {"energy_to_exchange_two_nearby_atoms_eV": -0.18}, "ground_state": {"method": "r²SCAN", "program": "dft", "energy_above_hull_meV_per_atom": 66, "magnetic_order": "none"}, "notes_on_the_results": {"notes": ["The cheapest pair that stays exchanged is Si1–Zn3 (2.56 Å), whose exchange takes −0.18 eV. Since that is below zero, the crystal is lower with some atoms exchanged than in this order.", "The mean distance to the atoms that were nearest to each site goes from 2.56 to 2.60 Å with Zn on Si1's site (1 Si and 3 Zn) and from 2.53 to 2.49 Å with Si on Zn3's site (2 Au, 1 Zn and 2 Si, which end at 2.37 to 2.61 Å).", "A learned potential (PET-OMat) gave DFT its first guesses, and found no other low minimum by pushing the atoms around this pair, leaving aside any in which it goes back. Also relaxed: Au–Zn3 (2.56 Å), 0.07 eV higher; Au–Si1 (2.90 Å), 0.12 eV higher; Au–Zn1 (6.10 Å), 0.13 eV higher; Au–Zn2 (5.37 Å), 0.15 eV higher; Au–Si2 (4.42 Å), 0.17 eV higher; Si2–Zn3 (2.38 Å), 0.40 eV higher; Si1–Zn2 (6.10 Å), 0.87 eV higher; Si1–Zn1 (5.37 Å), 0.99 eV higher; Ca–Zn1 (5.30 Å), 3.95 eV higher; Ca–Zn2 (5.30 Å), 4.00 eV higher. Part of that comparison is only on the relaxation's coarser k-points. Ca–Zn1 (3.36 Å), Ca–Zn2 (3.36 Å), Ca–Si2 (3.14 Å) and Ca–Si2 (4.11 Å) don't count, since on relaxing one of the two atoms goes back to its own site. Further pairs were relaxed only with that potential, which puts Si2–Zn2 (2.51 Å), Si2–Zn1 (2.51 Å), Ca–Zn3 (3.13 Å) and 2 more higher, though it can misrank them."]}, "run_times": {"this_property": ["The learned potential PET-OMat, relaxations of a supercell with an antisite pair, 2 runs (80 atoms): 47 s (17 defect positions) and 1.7 min (3 defect positions) on 16 vCPUs.", "r²SCAN relaxation in a fixed cell, 17 runs (80 atoms, 16 k-points): from 37 s (4 steps) to 7.3 min (26 steps) on 16 vCPUs, summing to 49 min.", "r²SCAN single point, 2 runs (10 atoms): 14 s (128 k-points) and 42 s (1,000 k-points) on 4 vCPUs (Intel Xeon).", "r²SCAN single point, 6 runs (80 atoms, 5×5×5 k-mesh): 4.1 to 10 min each on 16 vCPUs, summing to 36 min.", "Together these used 23 vCPU-hours.", "Its runs, timed or not, include those on the perfect crystal."]}}